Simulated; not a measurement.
{"film": "W", "face": "W(110)", "precursor": "WOF4", "co_reactants": ["CH3CH2OH"], "about": "A calculated cycle of thermal atomic layer deposition (ALD), in growth on one face of the film itself, so it says nothing of nucleation on another material. Its values are calculated, and use a measurement only where they say so. The precursor and the process may never have been tried, and volatility wasn't calculated. * marks an adsorbed species, (g) a gas and (s) a solid. Formulas show which atoms are joined, and no multiple bonds.", "caveat": "In rev-vdW-DF2's tests of this slab with Cl, CO and an adatom, a finer k-mesh than the energies' moved an energy of adsorption by up to 0.04 eV (2.1%), a wider cell (where the site was the same) by 0.010 eV (0.5%), and more held layers by 0.02 eV (0.8%), where the percentages are of those energies' mean size.", "series": ["Thermal ALD on W(110) with CH3CH2OH, in which the metal's precursor changes", "Thermal ALD on W(110) from WOF4, in which the co-reactant changes", "Thermal ALD from WOF4 and CH3CH2OH, in which the film or its face changes"], "conditions": "WOF4 at 10 Pa for 2 s, then CH3CH2OH at 100 Pa for 10 s, each followed by 5 s in vacuum.", "method": {"slab": "The slab was cut from the crystal at rev-vdW-DF2's lattice (a = 3.172 Å), and is 6.7 Å thick, with its lowest 50% of atoms held.", "dft": "Plane-wave PAW DFT in our DFT code. Each adsorbed fragment and each step was calculated alone on a slab about 11 to 14 Å wide. Learned potentials proposed poses and paths, and rev-vdW-DF2 gave the structures and the adsorbates' harmonic vibrations. r²SCAN+rVV10, optB88-vdW and RPBE are single points on those. optB88-vdW is close kin to rev-vdW-DF2, so their agreement shows little. RPBE has no dispersion, and can leave a molecule unbound on those structures, which acts as a false barrier to its landing, so its kinetics means little for bulky precursors.", "network": "The steps were listed by rule: the loss of each ligand, the scissions of small fragments, chosen transfers of H and of ligands, and the ways to volatile products. A step outside that list may be faster. A metal complex or silane that any of our cycles doses is taken only in the pose in which it lands, even where a step makes it on the face. Some have a form that is lower by 0.2 to about 2 eV, so such a step can be far too slow. A larger ligand breaks down only by the one or two routes that a rough search with the learned potential PET-MAD found easiest, and takes H in one order. That choice matters: for one Ru precursor, adding other cycles' carbon fragments cut the growth 7 to 600 times, and the precursor's own deposition thousands of times.", "rates": "Harmonic transition-state theory, on the adsorbates' own modes less a saddle's lowest, with those under 50 cm⁻¹ raised to that, and ideal gases with their full entropy. There's no tunnelling, and equivalent paths count once. Diffusion and a molecule's landing in its adsorbed state are assumed to have no barrier. An atom joins or leaves a solid, with no barrier, as a bare adatom. On a flat face a lone one usually lies well above the solid, so the last ligand may leave more easily at a real step or island. A metal atom can also do so with one of the face's O, as at a kink, and in a further run with one halogen. Either can give etching, which may or may not be real. Where DFT's layers of a compound film's own elements, or of Al or Zn, gather into islands, atoms also pass straight between those and the solids, which can speed etching as well as growth, though a step's values are a lone adatom's. Other atoms first have to leave theirs.", "simulation": "Our own mean-field rate equations, with 15 sites a nm² and nothing fitted to measurements, ran from the clean face for up to 100 cycles. Residues can go on building up for thousands, so even a growth that isn't marked as still changing may later fall, or stop. By-products never return, one with a metal, Si or B but no C or H leaves no faster than its vapour pressure in that functional allows (where it isn't also a reactant, and the calculated solids and 100 Pa of O2 can make it up; RPBE's is often many powers of ten above the others', and can give false etching), and the face keeps its structure. In a cycle, residues stay on top and block the face, and a solid that their chemical potentials favour is only noted. The precursor was also run by itself, on the steps that all its cycles on this face share, and once more with its metal's carbides, nitrides, oxides and phosphides free to grow and one atomic layer of the film within reach. Any carbon of its own can also become graphite, with no barrier, in a third such run, and in no other. In those three its own O, and its N except on a nitride, are crowded as its other fragments are. No other solid has a surface of its own, so the model can miss the growth of an oxide that ends a real window. The cycles ended sooner only where they repeated exactly, or were very slow to integrate. Any others are marked as still changing if their deposit varied by over 5% plus 0.005 atoms a nm² in the last 30, unless they swing. A swing's mean can depend on the time steps. Bare foreign adatoms that are under 1e-20 a site name no solid, unless the face also holds islands of them, or bare carbon chains.", "crowding": "A fragment's binding weakens as in DFT's layers of it, or of one with the same two or more atoms other than H, and steeply beyond the densest, which a small cell can make too sharp for a large ligand. Any other, and NH3, is raised by the layer's spreading pressure times its van der Waals footprint, and if it's volatile by at most its binding. Any attraction in DFT's layers is left out, unless single atoms gather into islands. A gas with a calculated vapour pressure counts as volatile above 1e-4 Pa, a sharp switch that can itself start or stop the growth. Only this cycle's own layers lend their curves, so another cycle on this face may crowd the same fragment differently. A molecule that may lie on top of the layer takes almost no room, so one that evaporates slowly can pile up past a layer. A metal complex's saddle is raised as its reactants are, and any other by the mean of its two sides. There are no hydrogen bonds between unlike species, so NH3 and H2O are hindered too much. In 5678 of our rev-vdW-DF2 calculations of a fragment or a saddle in a layer of another, made after this rule was chosen, the mean rise was 0.52 eV, and 0.80 eV by this rule, whose mean error was 0.50 eV (77% of the rises' mean size). 40% of those layers were of O, CO, Cl or F, and 75% on pure metals. A full layer can jam, since a step's products need their whole size in it, which can give a false lack of growth. Growth can be very sensitive to those sizes: making one residue 7% smaller cut one cycle's a hundredfold, and giving fragments that differ only in H their own sizes, in place of one, moved some onsets by over 200 K, in several functionals alike. The model also assumes that H crowds only H, that bare metal atoms crowd only each other, that a co-reactant's own O, N, halogen, Si, B, Al or Zn species crowd only each other (but for O beside a halide or oxide precursor), and that all the rest crowd each other. In DFT's layers those groups do crowd each other. The assumption stands in for a real layer's defects and for reactions on top of it, so the groups' amounts can add up to more than a real face holds. One further run has a single group. Where a layer was calculated in two cells, and its lone fragment binds more strongly in the wider one than in the narrower, that gain is left out, as is any smaller repulsion."}, "checks_against_measurements": ["This model missed our pass mark against published processes (70% of each outcome right, and temperatures within 50 K, better than guessing their median and 75% in order). So did an earlier version, whose cases guided its changes. It ran at its own doses, on flat faces, and is fitted to no case, but wasn't built blind to any. Growth counted, self-limited or not, at any temperature that the paper tried, unless one foreign solid stayed favoured. The figures are rev-vdW-DF2's. Its new cases are too few for a pass. Of 6 processes that grew the metal, it grew it in 3, but all of those are just old cases with one more dose. In 6 that grew an oxide or a nitride, it grew no metal, but nothing else either. For 7 precursors, its temperatures of decomposition were a mean 219 K from the published ones (42% of the absolute temperature; +162 K with its sign), or 120 K (23%; +40 K) if their carbon can become graphite, against 85 K for guessing their median. Many of the published ones are only upper bounds, and one is disputed. On the old cases, which are no test of the changes, it grew the metal in 19 of the 24 that did (RPBE in 4, and rev-vdW-DF2 in 2 if every adsorbate crowds every other), and wrongly in 3 of the 11 that didn't. It was off by 78 K (16%; +58 K) in 18 lowest reported temperatures of growth, against 47 K for guessing, and by 267 K (50%; +255 K) in 8 of decomposition, or 126 K (24%; +37 K) with graphite, against 86 K. Temperatures outside 50 to 650 °C count as those ends, and without graphite 9 of the 15 precursors didn't decompose below 650 °C. Most of the processes that grew the metal burn the ligands of Ru, Rh or Ir, and none confirms the model's growth from a chloride, or of a silicide or an aluminide.", "The model also missed our pass mark on published processes for Co, Cu, Ni, Pt, W and four nitrides, with no silicide or aluminide among them. They were listed beforehand, but the model was then changed after runs on closely related cycles, and a few weren't calculated. In rev-vdW-DF2 it grew the metal in 13 of 15 that did (7 if every adsorbate crowds every other, and 4 in RPBE), though two of those were only a Cu precursor's own decomposition. The count stayed at 13 until more of nitrogen's steps were added, which made it 14, but that came after these results had been seen, so the gain is no test. It grew the metal in just 2 of 12 more that had been set aside as poorer tests. It grew a conducting nitride in 2 of 10 that did, and only from 450 °C. Of 28 that gave an oxide, another nitride or nothing, it wrongly grew the conductor in 11 (4 with that crowding), and nothing in 14. With O₂ or O₃ as the only co-reactant, all 12 processes of Co, Cu, Ni and W really gave oxides, but it gave the metal in 7. It was off by a mean 122 K (23% of the absolute temperature; +89 K with its sign) in 11 lowest reported temperatures of growth, most of all on the nitrides, against 79 K for guessing their median. In 11 temperatures of decomposition, many only bounds and none on Cu or Ni, it was off by 264 K (51%; +264 K), or 135 K (26%; +84 K) with graphite, against 66 K. Those figures count as 650 °C the 2 that didn't grow below that, and the 7 that didn't decompose (1 with graphite).", "Against the tabulated enthalpies of 26 whole reactions of 12 precursors (halides, carbonyls and RuO₄), for each molecule of precursor, the mean absolute error was 1.57 eV (47% of the mean size) in rev-vdW-DF2, 1.59 (47%) in r²SCAN+rVV10, 1.94 (57%) in optB88-vdW and 1.76 (52%) in RPBE. Every one was too far uphill in every method, so the methods' spread doesn't show this error. VASP repeated three of them in all but RPBE, and was a further 0.05 to 0.36 eV uphill (2% to 13% of the error). In rev-vdW-DF2, 93 differences between them of over 0.3 eV (5.1 on average) were 15% off, and 95% had the right sign. So rev-vdW-DF2 missed our pass mark (0.5 eV and 15%). For 3 that burn two precursors' ligands, the mean absolute error was 5.53 eV (8.9% of the mean size) in rev-vdW-DF2, 4.46 (7.1%) in r²SCAN+rVV10, 5.67 (9.1%) in optB88-vdW and 4.88 (7.8%) in RPBE. So rev-vdW-DF2 missed our pass mark (the same).", "Against 15 barriers of small molecules on Ru, Rh, Ir and NiAl, derived from measurements (three are those of functionals that match molecular beams, one of them RPBE), the mean absolute error was 0.41 eV (46% of the mean size) in rev-vdW-DF2, 0.50 (55%) in r²SCAN+rVV10, 0.35 (39%) in optB88-vdW and 0.16 (18%) in RPBE. On average rev-vdW-DF2 put the 7 from the gas 0.56 eV (77%) too low, the 5 splittings on the surface 0.29 eV (31%) too low and the 3 recombinations 0.28 eV (22%) too high. In rev-vdW-DF2, 29 differences between them of over 0.2 eV (0.87 on average) were 58% off, and 86% had the right sign. So rev-vdW-DF2 missed our pass mark (0.2 eV and 25%, with differences under 50% off and 85% right in sign). RPBE met it. Trends between faces are barely tested. No measured case had a halogen, a precursor or a large ligand, or was on Mo or a silicide.", "Against 9 binding energies of H, O and small molecules on Ru, Rh and Ir, derived from measurements, the mean absolute error was 0.33 eV (29% of the mean size) in rev-vdW-DF2, 0.49 (43%) in r²SCAN+rVV10, 0.33 (29%) in optB88-vdW and 0.29 (25%) in RPBE. In rev-vdW-DF2, all of them were too strong. RPBE's error is mostly that of NH₃ and two alkanes, which it binds too weakly or not at all. In rev-vdW-DF2, 7 differences between them of over 0.2 eV (0.61 on average) were 25% off, and 100% had the right sign. So rev-vdW-DF2 missed our pass mark (0.2 eV and 25%, with differences under 50% off and 85% right in sign). Trends between faces are barely tested. No measured case had a halogen, a precursor or a large ligand, or was on Mo or a compound."], "this_network": {"fragments": 70, "steps": {"with a saddle": 129, "with no saddle on their lowest proposed path": 1, "with an estimated top": 3, "dropped, since a fragment of theirs falls apart by itself": 1}, "layers": 11}, "how_steps_are_given": "Each functional's list is the reaction energy and the barrier (electronic, in eV), and log10 of the rate constant per second at 200, 300 and 400 °C. All are for the bare face, and count from reactants that lie apart, so crowding changes them. A rate is the constant times each reactant's coverage, and a landing's is for one site at its dose's pressure. The bonds and the prefactor are rev-vdW-DF2's, and the prefactor goes with the electronic barrier at 300 °C. The lists of fastest steps rank only scissions, chosen transfers and desorption, and not additions or most other reverse steps, which may be faster.", "cycle": {"simulation": "rev-vdW-DF2's at 400 °C", "outcome": "no growth of W, with solid WC favoured", "route": "A closed route for one unit of film, which doesn't run at any useful rate. It's pieced together from the commonest steps in any of that simulation's cycles, with a preference for taking up a co-reactant and for ordinary by-products.", "net": {"reaction": "WOF4(g) + 2/3 CH3CH2OH(g) → W(s) + 1/3 CO2(g) + CO(g) + 4 HF(g)", "electronic energy, and free energy at 200, 300 and 400 °C with each gas at 1 bar, in eV": {"rev-vdW-DF2": [4.38, 1.78, 1.28, 0.78], "r²SCAN+rVV10": [4.7, 2.1, 1.6, 1.1], "optB88-vdW": [4.67, 2.07, 1.57, 1.07], "RPBE": [4.18, 1.58, 1.08, 0.58]}, "agreement": "The functionals agree on the sign at 300 °C, where they differ by up to 0.52 eV, or 38% of its mean size.", "by_other_methods": {"about": "Enthalpy at 298 K, partly from measurement. The gases and the solid's free atoms are in each method, in Gaussians, with rev-vdW-DF2's vibrations. The atoms condense by their elements' measured enthalpies of sublimation (CRC Handbook, 2000), and a compound forms from its elements in rev-vdW-DF2. It has no spin–orbit coupling, whose lowering of a heavy atom would put deposition further downhill. No rate or simulation uses it. Against the tabulated enthalpies of 12 reductions of gaseous halides and oxides by H₂, the mean absolute error was 0.46 eV (20% of the mean size) in ωB97M-V, 0.55 (23%) in ωB97M(2) and 0.35 (15%) in CCSD(T). So ωB97M-V missed our pass mark (0.5 eV and 15%). On the 26 reactions by which the slabs' methods were checked, the mean absolute error was 0.72 eV (21% of the mean size) in ωB97M-V, 0.85 (25%) in ωB97M(2) and 0.32 (9.4%) in CCSD(T). On the 3 that burn ligands, the mean absolute error was 1.68 eV (2.7% of the mean size) in ωB97M-V, 1.68 (2.7%) in ωB97M(2) and 0.32 (2.1%) in CCSD(T) (on the 1 that gave a value). No scored case had Rh or Ir.", "enthalpy_at_25_°C_eV": {"CCSD(T)": 3.11, "ωB97M-V": 2.95, "ωB97M(2)": 3.53}}}, "doses": [{"dose": "WOF4", "sum": "WOF4(g) → W(s) + 4 F* + O*", "steps": [{"step": "WOF4(g) → WOF4*", "rev-vdW-DF2": [-2.87, 0.0, 3.7, 3.6, 3.6], "r²SCAN+rVV10": [-3.4, 0.0, 3.7, 3.6, 3.6], "optB88-vdW": [-2.9, 0.0, 3.7, 3.6, 3.6], "RPBE": [-1.44, 0.0, 3.7, 3.6, 3.6]}, {"step": "WOF4* → WOF3* + F*", "rev-vdW-DF2": [-0.76, 0.15, 11.4, 11.7, 11.9], "r²SCAN+rVV10": [-0.8, 0.19, 11.0, 11.4, 11.6], "optB88-vdW": [-0.76, 0.14, 11.5, 11.7, 11.9], "RPBE": [-0.79, 0.07, 12.3, 12.4, 12.5], "bonds_at_the_saddle": "W–F 2.90 Å", "log10_prefactor": 13.0}, {"step": "WOF3* → WOF2* + F*", "rev-vdW-DF2": [0.15, 0.78, 4.7, 6.2, 7.2], "r²SCAN+rVV10": [0.18, 0.82, 4.3, 5.8, 6.9], "optB88-vdW": [0.15, 0.77, 4.8, 6.2, 7.2], "RPBE": [0.14, 0.76, 5.0, 6.4, 7.4], "bonds_at_the_saddle": "W–F 2.53 Å", "log10_prefactor": 13.0}, {"step": "WOF2* → WF2* + O*", "rev-vdW-DF2": [-0.64, 0.33, 9.1, 9.7, 10.2], "r²SCAN+rVV10": [-0.76, 0.27, 9.8, 10.3, 10.6], "optB88-vdW": [-0.6, 8.9, 9.5, 10.0], "RPBE": [-0.41, 0.48, 7.5, 8.4, 9.0], "bonds_at_the_saddle": "W–O 2.62 Å", "log10_prefactor": 12.6}, {"step": "WF2* → WF* + F*", "rev-vdW-DF2": [0.23, 0.71, 5.9, 7.2, 8.1], "r²SCAN+rVV10": [0.23, 0.79, 5.0, 6.5, 7.5], "optB88-vdW": [0.23, 0.71, 5.9, 7.2, 8.2], "RPBE": [0.08, 0.51, 8.1, 9.0, 9.7], "bonds_at_the_saddle": "W–F 2.59 Å", "log10_prefactor": 13.5}, {"step": "WF* → W* + F*", "rev-vdW-DF2": [0.62, 0.96, 2.4, 4.1, 5.4], "r²SCAN+rVV10": [0.65, 1.06, 1.3, 3.2, 4.6], "optB88-vdW": [0.61, 0.93, 2.6, 4.4, 5.6], "RPBE": [0.86, 1.13, 0.5, 2.6, 4.1], "bonds_at_the_saddle": "W–F 3.23 Å", "log10_prefactor": 12.5}, {"step": "W* → W(s)", "reaction_energy_eV": {"rev-vdW-DF2": -1.3, "r²SCAN+rVV10": -1.36, "optB88-vdW": -1.22, "RPBE": -1.2}}]}, {"dose": "CH3CH2OH", "sum": "2/3 CH3CH2OH(g) + 4 F* + O* → 1/3 CO2(g) + CO(g) + 4 HF(g)", "steps": [{"step": "CH3CH2OH(g) → CH3CH2OH*", "times": "2/3", "rev-vdW-DF2": [-0.97, 0.0, 5.1, 5.0, 5.0], "r²SCAN+rVV10": [-1.13, 0.0, 5.1, 5.0, 5.0], "optB88-vdW": [-1.01, 0.0, 5.1, 5.0, 5.0], "RPBE": [-0.27, 0.0, 4.0, 3.7, 3.5]}, {"step": "CH3CH2OH* → CH3CH2O* + H*", "times": "2/3", "rev-vdW-DF2": [-1.52, 0.31, 10.9, 11.2, 11.4], "r²SCAN+rVV10": [-1.72, 0.31, 11.0, 11.3, 11.5], "optB88-vdW": [-1.5, 0.36, 10.4, 10.8, 11.1], "RPBE": [-1.25, 0.45, 9.4, 10.0, 10.4], "bonds_at_the_saddle": "O–H 1.20 Å", "log10_prefactor": 13.9}, {"step": "CH3CH2O* → CH3CHO* + H*", "times": "2/3", "rev-vdW-DF2": [-0.3, 0.82, 5.7, 7.0, 7.9], "r²SCAN+rVV10": [-0.48, 0.8, 5.9, 7.1, 8.0], "optB88-vdW": [-0.16, 0.92, 4.6, 6.1, 7.1], "RPBE": [-0.2, 0.93, 4.6, 6.0, 7.0], "bonds_at_the_saddle": "C–H 1.55 Å", "log10_prefactor": 14.2}, {"step": "CH3CHO* → CH3CO* + H*", "times": "2/3", "rev-vdW-DF2": [-0.69, 0.23, 11.9, 12.1, 12.4], "r²SCAN+rVV10": [-0.77, 0.24, 11.8, 12.1, 12.3], "optB88-vdW": [-0.66, 0.26, 11.5, 11.9, 12.1], "RPBE": [-0.66, 0.25, 11.6, 11.9, 12.2], "bonds_at_the_saddle": "C–H 1.57 Å", "log10_prefactor": 14.2}, {"step": "CH3CO* → CH2CO* + H*", "times": "2/3", "rev-vdW-DF2": [-0.23, 0.4, 9.3, 9.8, 10.2], "r²SCAN+rVV10": [-0.32, 0.39, 9.4, 9.9, 10.3], "optB88-vdW": [-0.19, 0.46, 8.6, 9.3, 9.7], "RPBE": [-0.14, 0.5, 8.2, 8.9, 9.4], "bonds_at_the_saddle": "C–H 1.54 Å", "log10_prefactor": 13.3}, {"step": "CH2CO* → CHCO* + H*", "times": "2/3", "rev-vdW-DF2": [-0.71, 0.51, 9.1, 9.9, 10.4], "r²SCAN+rVV10": [-0.88, 0.5, 9.3, 10.0, 10.5], "optB88-vdW": [-0.59, 0.62, 8.0, 8.9, 9.5], "RPBE": [-0.76, 0.49, 9.3, 10.0, 10.5], "bonds_at_the_saddle": "C–H 1.42 Å", "log10_prefactor": 14.3}, {"step": "CHCO* → CO* + CH*", "times": "2/3", "rev-vdW-DF2": [-0.3, 0.82, 4.7, 6.2, 7.2], "r²SCAN+rVV10": [-0.47, 0.83, 4.6, 6.1, 7.2], "optB88-vdW": [-0.31, 0.79, 5.0, 6.4, 7.5], "RPBE": [-0.38, 0.82, 4.7, 6.2, 7.3], "bonds_at_the_saddle": "C–C 1.92 Å", "log10_prefactor": 13.4}, {"step": "CH* → C* + H*", "times": "2/3", "rev-vdW-DF2": [0.11, 1.28, 0.6, 2.8, 4.4], "r²SCAN+rVV10": [0.01, 1.27, 0.7, 2.9, 4.4], "optB88-vdW": [0.17, 1.33, 0.1, 2.3, 4.0], "RPBE": [0.25, 1.32, 0.2, 2.5, 4.1], "bonds_at_the_saddle": "C–H 1.58 Å", "log10_prefactor": 14.1}, {"step": "C* + O* → CO*", "times": "2/3", "rev-vdW-DF2": [1.85, 2.49, -13.0, -8.4, -5.2], "r²SCAN+rVV10": [2.06, 2.76, -15.9, -10.8, -7.2], "optB88-vdW": [1.81, 2.45, -12.6, -8.0, -4.9], "RPBE": [1.53, 2.36, -11.6, -7.2, -4.2], "bonds_at_the_saddle": "C–O 1.88 Å", "log10_prefactor": 13.5}, {"step": "CO* + O* → CO2*", "times": "1/3", "rev-vdW-DF2": [1.52, 1.69, -5.3, -2.2, 0.0], "r²SCAN+rVV10": [1.7, 1.89, -7.4, -3.9, -1.4], "optB88-vdW": [1.53, 1.68, -5.2, -2.1, 0.1], "RPBE": [1.56, 1.71, -5.5, -2.4, -0.1], "bonds_at_the_saddle": "C–O 1.69 Å", "log10_prefactor": 12.7}, {"step": "CO2* → CO2(g)", "times": "1/3", "rev-vdW-DF2": [1.63, 1.63, -0.7, 2.3, 4.4], "r²SCAN+rVV10": [1.89, 1.89, -3.5, 0.0, 2.4], "optB88-vdW": [1.58, 1.58, -0.2, 2.7, 4.7], "RPBE": [0.7, 0.7, 9.2, 10.4, 11.3], "log10_prefactor": 16.6}, {"step": "CO* → CO(g)", "rev-vdW-DF2": [-5.1, -1.4, 1.2], "r²SCAN+rVV10": [2.33, 2.33, -8.1, -3.9, -1.0], "optB88-vdW": [1.95, 1.95, -4.0, -0.5, 1.9], "RPBE": [1.52, 1.52, 0.5, 3.2, 5.1], "log10_prefactor": 16.6}, {"step": "F* + H* → HF*", "times": "4", "rev-vdW-DF2": [1.61, 1.69, -4.2, -1.1, 1.1], "r²SCAN+rVV10": [1.81, 1.89, -6.3, -2.8, -0.4], "optB88-vdW": [1.64, 1.74, -4.6, -1.5, 0.8], "RPBE": [1.44, 1.58, -3.0, -0.1, 2.0], "bonds_at_the_saddle": "F–H 1.15 Å", "log10_prefactor": 13.8}, {"step": "HF* → HF(g)", "times": "4", "rev-vdW-DF2": [0.31, 0.31, 11.0, 11.5, 11.8], "r²SCAN+rVV10": [0.41, 0.41, 9.9, 10.6, 11.1], "optB88-vdW": [0.31, 0.31, 11.0, 11.5, 11.8], "RPBE": [0.04, 0.04, 13.0, 13.1, 13.1], "log10_prefactor": 14.2}]}]}, "competing_reactions": {"fastest_steps_of_each_reactant_and_ligand": {"WOF4*": [{"step": "WOF4* → WOF3* + F*", "values": "as above"}, {"step": "WOF4* → WF4* + O*", "rev-vdW-DF2": [-0.96, 0.14, 11.0, 11.2, 11.4], "r²SCAN+rVV10": [-1.1, 0.08, 11.6, 11.7, 11.8], "optB88-vdW": [-0.94, 0.15, 10.8, 11.1, 11.3], "RPBE": [-0.91, 0.2, 10.4, 10.7, 11.0], "bonds_at_the_saddle": "W–O 2.47 Å", "log10_prefactor": 12.5}, {"step": "WOF4* + H* → WOF3* + HF*", "note": "Its top is the highest of several saddles.", "rev-vdW-DF2": [0.85, -7.9, -4.2, -1.6], "r²SCAN+rVV10": [1.02, 2.15, -9.0, -5.0, -2.3], "optB88-vdW": [0.88, 2.11, -8.6, -4.7, -2.0], "RPBE": [0.65, 2.21, -9.6, -5.6, -2.8], "bonds_at_the_saddle": "W–F 2.18 Å, F–H 1.16 Å", "log10_prefactor": 13.8}, {"step": "WOF4* → WOF4(g)", "rev-vdW-DF2": [2.87, 2.87, -12.5, -7.3, -3.7], "r²SCAN+rVV10": [3.4, 3.4, -18.1, -12.0, -7.7], "optB88-vdW": [2.9, 2.9, -12.8, -7.6, -3.9], "RPBE": [1.44, 1.44, 2.7, 5.2, 7.0], "log10_prefactor": 17.9}], "CH3CH2OH*": [{"step": "CH3CH2OH* → CH3CH2O* + H*", "values": "as above"}, {"step": "CH3CH2OH* + O* → CH3CH2O* + OH*", "rev-vdW-DF2": [-0.24, 0.27, 10.5, 10.8, 11.0], "r²SCAN+rVV10": [-0.31, 0.25, 10.7, 10.9, 11.1], "optB88-vdW": [-0.23, 0.29, 10.3, 10.6, 10.8], "RPBE": [0.04, 0.47, 8.3, 9.0, 9.5], "bonds_at_the_saddle": "O–H 1.22 Å, H–O 1.20 Å", "log10_prefactor": 13.2}, {"step": "CH3CH2OH* + F* → CH3CH2O* + HF*", "rev-vdW-DF2": [0.09, 9.9, 10.4, 10.8], "r²SCAN+rVV10": [0.09, 0.39, 9.4, 10.0, 10.4], "optB88-vdW": [0.14, 0.38, 9.5, 10.1, 10.5], "RPBE": [0.19, 0.44, 8.9, 9.6, 10.1], "bonds_at_the_saddle": "O–H 2.40 Å, H–F 0.97 Å", "log10_prefactor": 13.5}, {"step": "CH3CH2OH* → CH3CH2OH(g)", "rev-vdW-DF2": [0.97, 0.97, 6.6, 8.3, 9.4], "r²SCAN+rVV10": [1.13, 1.13, 4.9, 6.8, 8.1], "optB88-vdW": [1.01, 1.01, 6.2, 7.9, 9.1], "RPBE": [0.27, 0.27, 13.0, 13.1, 13.1], "log10_prefactor": 16.8}]}, "the_precursor_alone": {"about": "One dose and purge of the precursor on the clean face at 400 °C, in rev-vdW-DF2's simulation.", "gases_given_off_less_taken_up_per_nm2": {"WOF4(g)": -49, "WF6(g)": 26, "WO2F2(g)": 18, "WF5(g)": 0.071}, "left_on_each_nm2": {"O*": 13, "F*": 0.09}, "doubt": "For its gases to leave at 400 °C, the model's crowding has to weaken their binding: WO2F2's by at least 1.2 eV. On a real face they may stay, or react in another way.", "one_of_its_routes": "WOF4(g) → 1/2 WF6(g) + 1/2 WO2F2(g)", "steps": [{"step": "WOF4(g) → WOF4*", "values": "as above"}, {"step": "WOF4* → WF4* + O*", "times": "1/2", "values": "as above"}, {"step": "WOF4* → WOF3* + F*", "times": "1/2", "values": "as above"}, {"step": "WOF3* → WOF2* + F*", "times": "1/2", "values": "as above"}, {"step": "WF4* + F* → WF5*", "times": "1/2", "rev-vdW-DF2": [0.54, 0.82, 2.9, 4.5, 5.5], "r²SCAN+rVV10": [0.55, 0.82, 2.9, 4.5, 5.5], "optB88-vdW": [0.55, 0.83, 2.9, 4.4, 5.5], "RPBE": [0.55, 0.9, 2.1, 3.8, 5.0], "bonds_at_the_saddle": "W–F 2.09 Å", "log10_prefactor": 11.7}, {"step": "WF5* + F* → WF6*", "times": "1/2", "rev-vdW-DF2": [1.99, 1.99, -7.1, -3.3, -0.6], "r²SCAN+rVV10": [2.14, 2.14, -8.7, -4.6, -1.7], "optB88-vdW": [1.86, 1.86, -5.7, -2.1, 0.4], "RPBE": [1.49, 1.49, -2.4, 0.1, 1.9], "bonds_at_the_saddle": "W–F 2.18 Å", "log10_prefactor": 14.2}, {"step": "WF6* → WF6(g)", "times": "1/2", "rev-vdW-DF2": [1.14, 1.14, 3.7, 5.6, 7.0], "r²SCAN+rVV10": [1.62, 1.62, -1.5, 1.4, 3.4], "optB88-vdW": [1.32, 1.32, 1.8, 4.1, 5.7], "RPBE": [0.17, 0.17, 13.0, 13.1, 13.1], "log10_prefactor": 15.7}, {"step": "WOF2* + O* → WO2F2*", "times": "1/2", "rev-vdW-DF2": [0.53, 0.8, 4.1, 5.6, 6.6], "r²SCAN+rVV10": [0.55, 0.81, 4.0, 5.5, 6.5], "optB88-vdW": [0.56, 0.8, 4.1, 5.6, 6.6], "RPBE": [0.66, 0.78, 4.3, 5.8, 6.8], "bonds_at_the_saddle": "W–O 2.71 Å", "log10_prefactor": 12.6}, {"step": "WO2F2* → WO2F2(g)", "times": "1/2", "rev-vdW-DF2": [3.74, 3.74, -21.5, -14.7, -9.9], "r²SCAN+rVV10": [4.34, 4.34, -27.9, -20.0, -14.4], "optB88-vdW": [3.7, 3.7, -21.0, -14.3, -9.6], "RPBE": [2.24, 2.24, -5.5, -1.5, 1.3], "log10_prefactor": 18.2}]}, "by_thermodynamics": {"about": "Each reactant's most favourable overall reaction by itself or with the film, whatever its rate, among the calculated solids and this network's gases, by rev-vdW-DF2's free energy at 300 °C.", "WOF4": "none", "CH3CH2OH": {"reaction": "2.362 W(s) + CH3CH2OH(g) → 0.02128 W17O47(s) + 2 WC(s) + 3 H2(g)", "electronic energy, and free energy at 200, 300 and 400 °C with each gas at 1 bar, in eV": {"rev-vdW-DF2": [-1.23, -2.7, -2.87, -3.05], "r²SCAN+rVV10": [-1.01, -2.49, -2.66, -2.83], "optB88-vdW": [-1.32, -2.79, -2.96, -3.14], "RPBE": [-0.2, -1.67, -1.84, -2.02]}, "agreement": "The functionals agree on the sign at 300 °C, where they differ by up to 1.12 eV, or 43% of its mean size."}}, "decomposition_in_the_gas": {"method": "Single points in Gaussian bases in our DFT code, on PBE0-D3(BJ) structures, for the single steps that a search with the learned potential OrbMol-v2 found likeliest. Saddles have transition-state theory's rates, and bonds that break without one a ceiling, from rejoining at every collision. The rates are for 10 Pa of the vapour in 100 Pa of N2, and are forward ones alone, so less is lost where the products rejoin. Surfaces, chains and routes of several steps aren't counted, and can be far faster. Against 5 measured rates of silanes' and aluminium alkyls' eliminations at high pressure, the rates were off by a mean factor of 18.1 in ωB97M-V, 19.8 in PBE0-D3(BJ) and 86.0 in r²SCAN-D4. As free-energy barriers, in ωB97M-V, 8 differences between them of over 0.2 eV (0.68 on average) were 29% off, and 100% had the right sign. So ωB97M-V missed our pass mark (tenfold, with differences under 50% off and 85% right in sign). No transition metal's rate was checked, nor the slowing at low pressure. These rates aren't in the simulation.", "WOF4": {"fastest_at_400_°C": "WOF4 → WOF3 + F", "log10 of a ceiling on the calculated channels' forward rate per second at 200, 300 and 400 °C": {"ωB97M-V": [-39.7, -29.6, -22.5], "PBE0-D3(BJ)": [-39.5, -29.4, -22.4], "r²SCAN-D4": [-42.5, -31.9, -24.5], "ωB97M(2)": [-40.7, -30.4, -23.2], "CCSD(T)": [-40.8, -30.5, -23.3]}}, "CH3CH2OH": {"fastest_at_400_°C": "CH3CH2OH → C2H4 + H2O", "log10 of the calculated channels' forward rate per second at 200, 300 and 400 °C": {"ωB97M-V": [-16.4, -11.2, -7.5], "PBE0-D3(BJ)": [-16.1, -10.9, -7.2], "r²SCAN-D4": [-14.7, -9.7, -6.2], "ωB97M(2)": [-16.9, -11.6, -7.8], "CCSD(T)": [-17.1, -11.8, -7.9]}}}}, "simulated_growth": {"about": "Simulated every 25 °C. Growth is the metal's atoms a nm² in the last cycle, and counts from 0.15. It's unlimited, as in chemical vapour deposition, if it's over 30 or if a dose of the precursor by itself still deposits over a quarter as much after 200 to 1,900 s of it, on the shared steps, which lack any traps or routes that this cycle's add. That deposit may then still be changing, by tenfold or more. What one reactant deposits otherwise is named at about that share, and etching is a net loss of the metal. Such rates assume an endless supply of gas. Self-limited growth needn't be saturated, since the cycle may clear the residues that stop a reactant by itself. A window is where growth is self-limited, the metal's share of the deposit is within 9 at.% of the film's, the precursor doesn't go on depositing with its residues, and no foreign solid is named. One is named only if it's favoured at the end of every dose (in unlimited growth, of the precursor's), among the elements and the incomplete set of compounds, nearly all binary, that were calculated. The face also has to hold over one atom a nm² of each of its foreign elements, even if only in whole ligands, so a solid may be favoured within a window too. Of several, the one that gains most for each of its atoms is named, though another may be more stable. All four functionals put every checked deposition from a halide, a carbonyl or RuO4 too far uphill, by about half of its enthalpy's mean size, so a lack of growth, or etching, may be false even where they agree.", "doubt": "WO2F2 leaves as fast as its vapour pressure in the model allows at 200 to 250 °C in r²SCAN+rVV10; 175 to 200 °C in optB88-vdW. That rate is an upper bound, and the pressure can be several powers of ten off, so any etching, onset or end of growth there is unsure. Near or below the simulated amounts of O*, DFT's layers rebuild the face or react, so their saturation is unsure, and a real face may go on reacting.", "rev-vdW-DF2": {"outcomes": {"50 °C": "no growth of W, with solid WC favoured", "75 to 325 °C": "no growth of W, with solid C favoured", "350 to 400 °C": "no growth of W, with solid WC favoured", "425 to 650 °C": "no growth of W, with solid C favoured"}, "°C": [100, 150, 200, 250, 300, 350, 400], "W in a cycle": [0, 0, 0, 0, 0, 0, 0], "W from the precursor alone": [0, 0.013, 0.026, 0, 0, 0, 0], "at_400_°C_where_the_cycles_give_no_growth": {"left_on_each_nm2": {"C2*": 4.8, "O*": 4.3}}}, "r²SCAN+rVV10": {"outcomes": {"50 to 75 °C": "no growth of W", "100 to 325 °C": "no growth of W, with solid C favoured", "350 to 375 °C": "no growth of W", "400 to 650 °C": "no growth of W, with solid C favoured"}, "°C": [100, 150, 200, 250, 300, 350, 400], "W in a cycle": [0, 0, 0, 0, 0, 0, 0], "W from the precursor alone": [0, 0, 0.024, 0.0093, 0, 0, 0], "at_400_°C_where_the_cycles_give_no_growth": {"left_on_each_nm2": {"O*": 13, "C2*": 0.73}}}, "optB88-vdW": {"outcomes": {"50 °C": "no growth of W", "75 to 650 °C": "no growth of W, with solid C favoured"}, "°C": [100, 150, 200, 250, 300, 350, 400], "W in a cycle": [0, 0, 0, 0, 0, 0, 0], "W from the precursor alone": [0, 0.0091, 0.025, 0, 0, 0, 0], "still_changing_in_the_last_cycle": "450 to 475 °C", "at_400_°C_where_the_cycles_give_no_growth": {"left_on_each_nm2": {"O*": 5.0, "C2*": 4.3}, "most_limiting_step": "C* + O* → CO*, in the dose and purge of CH3CH2OH. Its barrier on the bare face is 2.45 eV. Made ten times faster both ways, it raises the growth a few cycles later from 4.3e-07 to 0.02, the most of 59 tried that pile up no residue. Over the last 20 of 200 more cycles the mean growth is 0.008 with that haste, and 2.3e-07 without."}}, "RPBE": {"outcomes": {"50 to 125 °C": "no growth of W", "150 °C": "no growth of W, with solid WC favoured", "175 to 200 °C": "no growth of W", "225 to 250 °C": "no growth of W, with solid WC favoured", "275 °C": "no growth of W", "300 to 525 °C": "no growth of W, with solid WC favoured", "550 to 650 °C": "etching, with solid WC favoured"}, "°C": [100, 150, 200, 250, 300, 350, 400], "W in a cycle": [0, 0, 0, 0, 0, -0.026, -0.046], "W from the precursor alone": [0, 0.025, 0.019, 0, 0, -0.017, -0.23], "still_changing_in_the_last_cycle": "375 to 575 °C", "at_400_°C_where_the_cycles_give_no_growth": {"left_on_each_nm2": {"C2*": 4.8, "O*": 0.5, "C*": 0.066}}}, "rev-vdW-DF2, if every adsorbate crowds every other": {"50 °C": "no growth of W", "75 to 100 °C": "no growth of W, with solid WC favoured", "125 °C": "no growth of W, with solid C favoured", "150 to 475 °C": "no growth of W, with solid WC favoured", "500 to 525 °C": "no growth of W", "550 °C": "self-limited growth", "575 to 625 °C": "self-limited growth, with solid WC favoured", "650 °C": "self-limited growth"}, "rev-vdW-DF2, if a metal atom can join or leave the film with one halogen, as at a kink": {"50 to 100 °C": "no growth of W, with solid C favoured", "125 to 275 °C": "no growth of W", "300 to 325 °C": "no growth of W, with solid C favoured", "350 to 400 °C": "no growth of W, with solid WC favoured", "425 to 650 °C": "no growth of W, with solid C favoured"}}, "one_simulated_cycle": {"about": "Cycle 100 of rev-vdW-DF2's simulation at 400 °C, on each nm². Only the largest amounts are given.", "doses": [{"dose": "WOF4", "gases_given_off_less_taken_up": {"WOF4(g)": -0.41, "WO2F2(g)": 0.23, "WF6(g)": 0.15, "WF5(g)": 0.022, "CO(g)": 0.0054}, "left_after_its_purge": {"C2*": 4.7, "O*": 4.3, "F*": 0.15}}, {"dose": "CH3CH2OH", "gases_given_off_less_taken_up": {"H2(g)": 0.37, "CH3CH2OH(g)": -0.32, "CH3CHO(g)": 0.26, "HF(g)": 0.14, "CO(g)": 0.055}, "left_after_its_purge": {"C2*": 4.8, "O*": 4.3}}], "atoms_still_piling_up_in_each_cycle": {"C": 0.059}}, "simulated_window_up_to_400_°C": {"rev-vdW-DF2": "none", "r²SCAN+rVV10": "none", "optB88-vdW": "none", "RPBE": "none", "agreement": "No functional has one.", "rev-vdW-DF2, if every adsorbate crowds every other": "none", "rev-vdW-DF2, if a metal atom can join or leave the film with one halogen, as at a kink": "none"}}